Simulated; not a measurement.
{"formula": "BaPtV2O8", "space_group": "P-3", "property": "spin–orbit splittings at the band edges", "method": {"name": "r²SCAN with spin–orbit coupling", "program": "dft", "known_error": "In our tests on 11 semiconductors with no atom heavier than tellurium, r²SCAN's split-off energies were typically 5% under the measured ones (in Carrier and Wei, arXiv:cond-mat/0403409), while its gaps are usually too narrow, and its spin splittings have had only one test against measurement (Sakano et al., arXiv:1205.3005)."}, "notes": ["The bands, and so the gap, were made self-consistent with spin–orbit coupling, with no atom moved.", "The crystal has an inversion, which with time reversal keeps every level twofold, so no band's spins are split.", "Coordinates of k are in the reciprocal axes of the conventional cell.", "The remaining notes are on the crystal's structure and ground state.", "In our tests on thirteen oxides of pentavalent V, the gap in r²SCAN was from 13% narrower than the measured one to 30% wider, and more often wider.", "With spin–orbit coupling a gap in r²SCAN is usually too narrow, so it needn't be nearer the real one than the gap without."], "structure": {"cell": {"a": 5.182, "c": 7.446}, "sites": [["Ba", "1a", 0, 0, 0], ["Pt", "1b", 0, 0, 0.5], ["V", "2d", "1/3", "2/3", 0.2747], ["O", "2d", "1/3", "2/3", 0.0525], ["O", "6g", 0.0439, 0.3184, 0.3352]], "relaxed_in": "r²SCAN", "starting_structure": "a calculated one from the Alexandria database"}, "values": {"r²SCAN_gap_without_the_coupling_eV": 2.39, "r²SCAN_gap_with_the_coupling_eV": 2.25, "valence_top_at": "near k = (0.67, −0.33, 0.42)", "conduction_bottom_at": "near k = (0.32, −0.14, 0.24)", "valence_spin_splitting_meV": 0, "valence_spin_splitting_coefficient_α_eV_Å": 0, "conduction_spin_splitting_meV": 0, "conduction_spin_splitting_coefficient_α_eV_Å": 0}, "ground_state": {"method": "r²SCAN", "program": "dft", "energy_above_hull_meV_per_atom": 12, "magnetic_order": "none"}, "notes_on_the_results": {"notes": ["Without the coupling, neither edge is a threefold level that lies clear of the other bands, so no split-off energy is given."]}, "run_times": {"this_property": ["r²SCAN+SOC single point with band energies (12 atoms, 48 k-points, with a search for the band edges over many further k-points): 11 s on 16 vCPUs (AMD EPYC)."]}}